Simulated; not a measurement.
{"formula": "Sr2CuO2Br", "space_group": "R-3m", "property": "doping limits", "method": {"name": "r²SCAN supercells of the charged native defects, at one k-point, corrected for their size, and set against HSE06's band edges", "program": "VASP 6.6.1, with our DFT code for the band edges and the permittivity, and pydefect 0.10.1 for the correction", "known_error": "Where two crystals' limits differed by 0.75 eV or more, the one with the lower value had reached the higher measured carrier density in 26 of 26 p-type pairs, mostly against three oxides, and 36 of 47 n-type ones, and in wide gaps the limits can be too hopeful by 0.7 eV or more."}, "notes": ["A limit is the Fermi level at which the first of these native defects costs nothing, and says nothing of whether a dopant dissolves or is shallow. The growth may be as rich in Br as the element is at 0 K, and isn't limited by the hot gas.", "Aligned by the mean electrostatic potential, HSE06's valence-band top lies 1.10 eV below r²SCAN's, and its conduction-band bottom 0.23 eV above r²SCAN's, whose gap is 2.85 eV with the supercell's settings. HSE06 can make a gap this wide too narrow, and both limits too hopeful. In our tests the limits were up to 0.7 eV too hopeful in main-group oxides and nitrides, and the gaps fell shortest in salts, while those of titanates and a tantalate were about right. The chemical potentials are bounded by the crystal's competing phases, calculated in our DFT code with r²SCAN at 0 K, and by O₂ at 1000 K and 1 bar, with free energies from CODATA and the NIST-JANAF tables. Any lower form of its own formula is ignored.", "The remaining notes are on the crystal's structure and ground state.", "r²SCAN puts Cu's and Ag's filled d levels too high, so such a compound's gap is typically 0.8 to 1.5 eV too narrow, and can close."], "caution": "Some of these results are doubtful; see the notes after them.", "values": {"host_band_gap_eV": 4.18, "p_type_limit_above_valence_band_eV": 0.46, "n_type_limit_below_conduction_band_eV": 1.2, "growth_for_these_limits": "the best for each doping", "are_only_lower_bounds": true}, "structure": {"cell": {"a": 4.043, "c": 28.322}, "sites": [["Sr", "6c", 0, 0, 0.2475], ["Cu", "3a", 0, 0, 0], ["O", "6c", 0, 0, 0.0633], ["Br", "3b", 0, 0, 0.5]], "relaxed_in": "r²SCAN", "starting_structure": "a measured one from the Crystallography Open Database"}, "ground_state": {"method": "r²SCAN", "program": "our DFT code", "energy_above_hull_meV_per_atom": 0, "magnetic_order": "none"}, "notes_on_the_results": {"notes": ["The limits are from vacancies of Sr, Cu, O and Br; interstitial Sr, Cu, O and Br; the antisites O on Sr, O on Cu, Br on O, Br on Sr, Br on Cu, Sr on O, Sr on Br, Sr on Cu, Cu on O, Cu on Br, O on Br and Cu on Sr. Net charges are in brackets, with any spin. With its electrons paired, each is taken at its usual charges, or, if it has none, at growing charges of both signs, up to one that is too great for it, and beyond 4 only as far as its ions' full charges lead. Unpaired electrons are tried where one of those states has a level for them. A listed state needn't be the defect's stable one anywhere in the gap, and at a high charge may include carriers that the host traps beside it. The supercell has 48 atoms, and its images lie 10.7 Å apart. There, at one mean-value k-point, away from Γ, VASP relaxed 102 defect structures with PBEsol, and then, with r²SCAN, each defect's best at each charge that it held. A relaxation stops, often at its first step in the second functional, once it is predicted to gain under 4 meV more in the first or 8 meV in the second, and that gain is counted. One that runs out of steps may have up to 50 meV left. The size correction (after Kumagai and Oba) uses a static permittivity of 7.4.", "p-type limit: 0.46 eV, counted from the valence-band top into the gap. With the Fermi level there, interstitial Cu (+) costs nothing. This is in the growth that favours p-type doping most, with chemical potentials, counted from the elements at 0 K, of −4.01 eV for Sr, −0.06 eV for Cu, −1.94 eV for O and −1.73 eV for Br, in equilibrium with solid SrO from the Materials Project, solid Sr₄OBr₆ from the Materials Project and solid Sr₂CuO₃ from the Materials Project.", "In that growth, with the Fermi level at the valence-band top, the formation energies, in the order in which the donors would pin it, are −0.46 eV for interstitial Cu (+), −0.04 eV for the Br vacancy (+), 0.41 eV for interstitial Sr (2+), 0.42 eV for Sr on Cu (+), 2.05 eV for Sr on Br (3+), 0.69 eV for Br on O (+), 2.40 eV for Sr on O (3+, spin 1/2), 1.53 eV for the O vacancy (+, spin 1/2), 3.19 eV for Sr on O (2+), 3.30 eV for Sr on Br (2+, spin 1/2), 2.82 eV for interstitial Sr (+, spin 1/2), 2.90 eV for Cu on O (+), 3.52 eV for O on Cu (+), 3.76 eV for interstitial Br (+), 5.82 eV for Sr on O (+, spin 1/2) and 6.05 eV for Sr on Br (+). For the O vacancy (2+), Sr on O (4+) and a lower form of Sr on Br (3+) there is only a rough estimate from PBEsol, by which each would pin the Fermi level later. Interstitial Cu (+) has 3 O at 2.19 Å and 3 Cu at 2.44 Å.", "n-type limit: 1.20 eV, counted from the conduction-band bottom into the gap. With the Fermi level there, interstitial O (2−) costs nothing. This is in the growth that favours n-type doping most, with chemical potentials, counted from the elements at 0 K, of −3.89 eV for Sr, 0.00 eV for Cu, −2.06 eV for O and −1.79 eV for Br, in equilibrium with elemental Cu, solid SrO from the Materials Project and solid Sr₄OBr₆ from the Materials Project.", "In that growth, with the Fermi level at the conduction-band bottom, the formation energies, in the order in which the acceptors would pin it, are −2.40 eV for interstitial O (2−), −0.90 eV for interstitial O (−, spin 1/2), −2.68 eV for Br on Sr (3−), −1.74 eV for the Sr vacancy (2−), −0.76 eV for Cu on Sr (−), −1.90 eV for O on Cu (3−), −1.21 eV for O on Cu (2−, spin 1/2), −0.53 eV for the Cu vacancy (−), −1.56 eV for O on Sr (3−, spin 1/2), −0.87 eV for Br on Cu (2−), −1.69 eV for O on Sr (4−), −0.42 eV for O on Br (−), −0.83 eV for Br on Sr (2−, spin 1/2), −0.29 eV for interstitial Br (−), 0.13 eV for O on Sr (2−, spin 1), 0.47 eV for the Sr vacancy (−, spin 1/2), 0.81 eV for Br on Cu (−, spin 1/2), 1.30 eV for O on Cu (−), 1.48 eV for Br on Sr (−), 4.86 eV for Cu on O (3−, spin 1), 6.57 eV for Cu on O (4−, spin 1/2), 4.16 eV for Cu on O (2−, spin 1/2), 2.46 eV for O on Sr (−, spin 1/2), 2.81 eV for the Br vacancy (−) and 4.10 eV for Cu on O (−). Where a defect costs more at a greater charge, by these energies it never takes that charge with the Fermi level in the gap. For Sr on O (2−) and Sr on Br (−) there is only a rough estimate from PBEsol, by which each would pin the Fermi level later. Interstitial O (2−) has 4 Sr at 2.36 to 2.53 Å and 3 Cu at 2.77 Å, and one Sr atom has moved 0.8 Å towards it.", "O on Sr (2+), O on Sr (+), O on Cu (3+), O on Cu (2+), Br on Sr (+), Br on Cu (2+), Br on Cu (+), Cu on O (3+), Cu on O (2+), Cu on Br (2+) and Cu on Br (+) are left out, since each doesn't hold that charge here, and takes electrons from the valence band or from distant atoms. Br on Cu (4−), Br on Cu (3−), Sr on O (4−), Sr on Br (3−), Sr on Br (2−), Cu on Br (2−) and Cu on Br (−) are left out, since each doesn't hold that charge here, and gives electrons to the conduction band or to distant atoms. Whether a defect holds a charge was tested only in PBEsol or r²SCAN, so a state that is left out might be held with the Fermi level between r²SCAN's band edge and HSE06's. The p-type limit lies beyond r²SCAN's own band edge, so such a state could pin the Fermi level sooner. One of the runs for O on Sr (2+) gave no usable energy, so a cheaper form may have been missed. A hole or an electron in a wide orbital that is made of a band's own states is taken to move with that band's edge from r²SCAN to HSE06. The formation energies above include that change, which is 0.46 eV for the Br vacancy (−), 0.23 eV for Cu on O (3−, spin 1) and 0.69 eV for Cu on O (4−, spin 1/2).", "A self-trapped hole in the perfect crystal, which isn't counted here, costs nothing with the Fermi level 0.50 eV above the valence-band top, so by this method it pins the Fermi level there first."]}, "run_times": {"this_property": ["Our DFT code, r²SCAN single point (6 atoms, 100 k-points): 4 s on 4 vCPUs (AMD EPYC).", "Our DFT code, HSE06 single point with band energies (6 atoms, 100 k-points, bands at 1 k-point): 21 s on 16 vCPUs (AMD EPYC).", "Our DFT code, r²SCAN single point with band energies (6 atoms, 144 k-points, bands at 4 k-points): 4 s on 4 vCPUs (AMD EPYC).", "Our DFT code, r²SCAN DFPT Γ-point phonons, permittivity and Born charges with their ground state (6 atoms, 121 k-points, further k-points of its own for the field's response): 15 s on 16 vCPUs (AMD EPYC).", "pydefect, finite-size charge corrections, 144 runs: 2 to 3 s each on 4 vCPUs, summing to 5.8 min.", "Its runs, timed or not, include those on the perfect crystal, and any on an element, but not those behind its hull of competing phases."]}}